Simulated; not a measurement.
{"formula": "Ca2EuV2O8", "space_group": "R-3m", "property": "relaxed structure and formation energy", "method": {"name": "r²SCAN", "program": "dft", "known_error": "On oxides and halides in our tests, it missed measured formation enthalpies by 0.07 eV per atom and volumes by 1% on average. Its competing phases and elements may have used any of our builds. Put on one zero, their energies agreed within 0.13 meV per atom in nine of ten, but about one magnetic run in fifty ended in another state."}, "notes": ["A learned potential took the relaxation's first steps, and DFT finished it. No distortion of lower symmetry was looked for, except any that an order of spins or orbitals brings, so the crystal may be unstable against one.", "The hull is built from a list of measured and predicted phases of these elements, in the same method. Most of those were relaxed by a learned potential and then loosely by DFT, which in a few left the potential's cell as it was.", "In our tests the cohesive energies of 22 transition metals missed by 0.4 eV per atom on average, and a compound carries its elements' errors in proportion.", "A label such as O1 counts that element's sites, in the structure's order.", "Our list of phases has no other structure of this formula, so none was compared.", "r²SCAN can make the volume of a compound of divalent Eu 5% too small.", "r²SCAN can choose the wrong magnetic order, or give one to a crystal that really has none."], "caution": "Some of these results are doubtful; see the notes after them.", "structure": {"cell": {"a": 5.523, "c": 19.133}, "sites": [["Ca", "6c", 0, 0, 0.1981], ["Eu", "3a", 0, 0, 0], ["V", "6c", 0, 0, 0.4057], ["O", "6c", 0, 0, 0.3165], ["O", "18h", 0.1647, 0.8353, 0.1028]], "relaxed_in": "r²SCAN", "before_relaxation": {"source": "a calculated one from the Open Quantum Materials Database", "space_group": "R-3m", "cell": {"a": 5.467, "c": 19.087}, "sites": [["Ca", "6c", 0, 0, 0.1987], ["Eu", "3a", 0, 0, 0], ["V", "6c", 0, 0, 0.4055], ["O", "6c", 0, 0, 0.3157], ["O", "18h", 0.1619, 0.8381, 0.1029]]}}, "values": {"formation_energy_eV_per_atom": -3.084, "energy_above_hull_meV_per_atom": 9, "cohesive_energy_eV_per_atom": 6.04, "band_gap_eV": 0.16, "gap_is_direct": true, "least_direct_gap_eV": 0.16, "density_g_per_cm3": 4.55, "volume_Å3_per_atom": 12.96, "magnetic_order": "ferromagnetic", "kind_of_order_is_decided_in_this_method": false, "net_moment_μB_per_formula_unit": 7.0, "dimensions_of_bonding": 3, "is_polar": false, "nearest_neighbours_Å": {"V–O": 1.71, "Ca–O": 2.27, "Eu–O": 2.52}, "neighbours": {"Ca": "10 O (1 at 2.27, 3 at 2.41 and 6 at 2.83 Å)", "Eu": "12 O (6 at 2.52 and 6 at 3.20 Å) [distorted EuO₁₂ icosahedron]", "V": "4 O at 1.71 Å [VO₄ tetrahedron]", "O1": "1 V at 1.71 Å, 1 Ca at 2.27 Å and 3 Eu at 3.20 Å", "O2": "1 V at 1.71 Å, 3 Ca (1 at 2.41 and 2 at 2.83 Å) and 1 Eu at 2.52 Å"}, "shortest_distances_of_other_pairs_Å": {"Ca–V": 3.41, "Ca–Ca": 3.41, "Eu–V": 3.48, "V–V": 3.61, "Ca–Eu": 3.79}, "lowest_mixture_of_other_formulas": [{"formula": "Ca10V6O25", "space_group": "P-6", "share_of_atoms": 0.526, "formation_energy_eV_per_atom": -3.093, "structure_is_from": "the Materials Project"}, {"formula": "Eu2VO5", "space_group": "C2/c", "share_of_atoms": 0.205, "formation_energy_eV_per_atom": -3.15, "structure_is_by_analogy": true}, {"formula": "Ca2V2O7", "space_group": "P-1", "share_of_atoms": 0.141, "formation_energy_eV_per_atom": -3.016, "structure_is_from": "the Materials Project"}, {"formula": "EuVO3", "space_group": "Pnma", "share_of_atoms": 0.128, "formation_energy_eV_per_atom": -3.09, "structure_is_from": "the Materials Project"}], "energy_above_that_mixture_meV_per_atom": 9}, "notes_on_the_results": {"notes": ["Through its 10 O, Ca shares faces with 3 Ca and 4 Eu, edges with 3 V, and corners with 6 Ca and 4 V. Through its 12 O, Eu shares faces with 8 Ca, and edges with 6 Eu and 6 V. Through its 4 O, V shares edges with 3 Ca and 3 Eu, and corners with 4 Ca.", "The formation energy is relative to fcc Ca, distorted bcc Eu (antiferromagnetic in r²SCAN), bcc V and O₂ molecules.", "The magnetic order is undecided, since the lowest states are too close to rank with confidence.", "The gap depends on the order: in r²SCAN and on the same k-points, another state, with opposed spins and no net moment, has a gap that is 0.07 eV wider.", "The band gap is direct, at the zone-boundary point k = (0.5, 0, 0.5). Both edges of the gap belong to the majority spin. The valence bands are as high at the zone-boundary point k = (0, 0.5, 1), to within 0.01 eV. r²SCAN puts europium's filled 4f states too high, so the real gap may be much wider than r²SCAN's. Here k is in the reciprocal axes of the conventional cell."]}, "run_times": {"relaxation_and_ground_state": ["The learned potential PET-OMat, first guess at the structure, which DFT may not use (13 atoms): 7 s on 4 vCPUs (AMD EPYC).", "r²SCAN single point, 7 runs (spin-polarised): from 8 s (13 atoms, 108 k-points, light settings) to 15 s (13 atoms, 245 k-points) on 4 vCPUs, summing to 83 s.", "r²SCAN single point, 5 runs (spin-polarised): from 19 s (26 atoms, 128 k-points) to 72 s (52 atoms, 64 k-points) on 16 vCPUs (Intel Xeon), summing to 3.2 min.", "r²SCAN relaxation (13 atoms, 100 k-points, spin-polarised, 6 steps): 10 s on 16 vCPUs (Intel Xeon).", "r²SCAN single point with band energies, 3 runs (13 atoms, 256 k-points, spin-polarised): from 9 s (bands at 22 k-points) to 12 s (bands at 90 k-points) on 16 vCPUs, summing to 31 s.", "Together these used 68 vCPU-minutes."]}}